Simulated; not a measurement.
{"formula": "YB2", "space_group": "P6/mmm", "property": "surface energy and work function", "of": {"face": "(1 0 -1 1)", "termination": "B, with Y at 0.38 Å beneath it as cut"}, "method": {"name": "r²SCAN on a slab", "program": "dft", "known_error": "In our r²SCAN tests, work functions were 0.2 eV too low on average and up to 0.7 (37 faces of 16 crystals), and five elements' mean surface energies within 21% of measurement; compounds' are untested."}, "notes": ["The surface stress is rough: in our test on one face of a metal, it went from 0.8 to 1.9 N/m with the mesh and the thickness.", "The cut breaks 37.8 Y–B (2.71 Å), 12.6 Y–Y (3.30 Å) and 6.3 B–B (1.90 Å) bonds per nm², for the two new faces together.", "The slab is bare and stoichiometric. A learned potential (PET-OMat) chose its cut and starting positions, from which r²SCAN relaxed it. A reconstruction may have been missed, and no other thickness was tried."], "values": {"surface_energy_J_per_m2": 1.8, "work_function_eV": 3.2, "tensile_surface_stress_averaged_over_directions_N_per_m": 2.6, "outer_atoms_move_out_from_slab_middle_A": {"B": -0.31}}, "structure": {"cell": {"a": 3.299, "c": 3.866}, "sites": [["Y", "1a", 0, 0, 0], ["B", "2d", "1/3", "2/3", 0.5]], "relaxed_in": "r²SCAN", "starting_structure": "a measured one from the Crystallography Open Database", "slab": {"atoms": 21, "thickness_A": 16.1, "surface_cell": {"a": 3.3, "b": 5.08, "gamma": 71.1}}}, "ground_state": {"method": "r²SCAN", "program": "dft", "energy_above_hull_meV_per_atom": 0, "magnetic_order": "none"}, "run_times": {"this_property": ["The learned potential PET-OMat, first guess at the structure, which DFT may not use (3 atoms): 10 s on 4 vCPUs (AMD EPYC).", "The learned potential PET-OMat, screening and relaxations of candidate slabs, 3 runs (at most 112 atoms): from 20 s (1 face) to 78 s (12 faces) on 16 vCPUs (AMD EPYC), summing to 2.0 min.", "r²SCAN relaxation in a fixed cell, 4 runs (cell with vacuum): from 40 s (24 atoms, 77 k-points, 4 steps) to 87 s (30 atoms, 55 k-points, 5 steps) on 16 vCPUs, summing to 4.6 min.", "r²SCAN single point, 5 runs: from 5 s (6 atoms, 2,890 k-points) to 34 s (30 atoms, 119 k-points, cell with vacuum) on 16 vCPUs (AMD EPYC), summing to 1.9 min.", "r²SCAN single point, 3 runs: from 11 s (3 atoms, 5,474 k-points) to 32 s (3 atoms, 8,381 k-points) on 4 vCPUs (AMD EPYC), summing to 59 s.", "Together these used 2.4 vCPU-hours.", "These runs were for 4 cuts of its faces together."]}}